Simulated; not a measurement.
{"formula": "Ba2Tb2Co4O11", "space_group": "P2", "property": "Bader charges", "method": {"name": "r²SCAN+U (U = 2.3 eV on Co), with Bader's analysis of the density", "program": "our DFT code", "known_error": "In our tests on ten compounds of lanthanides with 4f in the core, our DFT code's charge on the lanthanide was 0.03 to 0.08 e higher than VASP's, and no other element's differed by more."}, "notes": ["Sites are numbered by element in the order of the structure's list, and are given only where an element's atoms differ by 0.05 e or more.", "A Bader charge is not an oxidation state: in a salt it's usually smaller, and in an alloy it also counts how the atoms share the space.", "Our own script averages the atoms' charges, and gives any maximum of the density on a bond between two like atoms of a non-metal or metalloid to those atoms.", "Electrons between the atoms, as in an electride, count as an atom's unless the density has a maximum there.", "The remaining notes are on the crystal's structure and ground state.", "Tb is calculated as trivalent, with its 4f electrons held in the core, so their moment and levels are left out. Its PAW file is pslibrary's, regenerated with an added f projector that was set by agreement with VASP.", "r²SCAN+U can choose the wrong magnetic order, or give one to a crystal that really has none.", "With a U, an order of the d orbitals can distort a crystal far more than it really does."], "caution": "The crystal's structure or ground state is in some doubt; see the notes after the results.", "values": {"mean_charges_e": {"Ba": 1.57, "Tb": 2.23, "Co": 1.53, "O": -1.25}, "charges_of_unlike_sites_e": {"Co1": 1.51, "Co2": 1.52, "Co3": 1.62, "Co4": 1.45, "O1": -1.27, "O2": -1.27, "O3": -1.17, "O4": -1.19, "O5": -1.27, "O6": -1.25, "O7": -1.25, "O8": -1.26, "O9": -1.23, "O10": -1.21, "O11": -1.28, "O12": -1.24, "O13": -1.24}, "mean_basin_volumes_Å3": {"Ba": 20.9, "Tb": 13.3, "Co": 8.1, "O": 11.6}}, "structure": {"cell": {"a": 7.566, "b": 3.828, "c": 15.737, "beta": 90.6}, "sites": [["Ba", "2e", 0.0029, 0, 0.373], ["Ba", "2e", 0.0049, 0.9975, 0.1256], ["Tb", "2e", 0.4929, 0.9995, 0.387], ["Tb", "2e", 0.4976, 0.9978, 0.8859], ["Co", "2e", 0.2522, 0.4996, 0.5011], ["Co", "2e", 0.253, 0.4967, 0.0002], ["Co", "2e", 0.2557, 0.4984, 0.7497], ["Co", "2e", 0.2699, 0.4938, 0.25], ["O", "1a", 0, 0.4995, 0], ["O", "1b", 0, 0.5022, 0.5], ["O", "1c", 0.5, 0.4938, 0], ["O", "1d", 0.5, 0.4992, 0.5], ["O", "2e", 0.0038, 0.5025, 0.7506], ["O", "2e", 0.2756, 0.9968, 0.9988], ["O", "2e", 0.2757, 0.9992, 0.5016], ["O", "2e", 0.292, 0.4945, 0.3689], ["O", "2e", 0.2973, 0.497, 0.8664], ["O", "2e", 0.3038, 0.9985, 0.7532], ["O", "2e", 0.3047, 0.4975, 0.1334], ["O", "2e", 0.3133, 0.4989, 0.6371], ["O", "2e", 0.3223, 0.9995, 0.2515]], "relaxed_in": "r²SCAN+U (U = 2.3 eV on Co)", "starting_structure": "a measured one from the Crystallography Open Database"}, "ground_state": {"method": "r²SCAN+U", "program": "our DFT code", "energy_above_hull_meV_per_atom": 63, "magnetic_order_without_4f_moments": "ferrimagnetic"}, "notes_on_the_results": {"notes": ["The remaining notes are on the crystal's structure and ground state.", "The crystal's structure is within 0.1 Å of space group P2/m.", "The crystal's relaxation began in space group Pmmm with 19 atoms in the primitive cell, and didn't keep that symmetry.", "The crystal comes out as a metal with its U, which suits insulators: a U favours moments, and an order of charges or orbitals that would open a gap can be missed."]}, "run_times": {"this_property": ["Our DFT code, r²SCAN+U single point with Bader charges (38 atoms, 200 k-points, spin-polarised): 11 min on 16 vCPUs (AMD EPYC)."]}}